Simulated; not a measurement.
{"material": "amorphous Al₆₄La₂₉Si₇ oxynitride with 18% N", "family": "silicate glasses and oxynitrides", "design": {"base": "Al", "second": "Si", "second_percent": 7, "third": "La", "third_percent": 29, "fourth": null, "fourth_percent": 0, "nitrogen": 18}, "nominal_atomic_percent": {"Al": 26.58, "La": 12.04, "N": 10.53, "O": 47.95, "Si": 2.91}, "method": "One cell of this glass, which learned potentials quenched from the melt and DFT then relaxed. One cell's values scatter about the glass's. Springs kept the hot anions from pairing. So fast a quench leaves more disorder than a real glass has, and the composition may really crystallise or unmix. VASP then calculated the cells in r²SCAN+rVV10 at one k-point, without spin. A cell counts as relaxed if no force is over 0.15 eV/Å. A learned potential proposes how the ions follow a strain or a field, and directions in which it slides are pinned. That can leave one cell's modulus a fifth too high. The moduli are Voigt's averages, an upper bound. Neighbours are counted within 1.32 times the cation's usual distance to its three nearest anions, and their means are over the cations. The mean bond length averages each kind of bond's median. The formation energy is from the elements' crystals and molecules, whose runs had their own cutoff and k-meshes, with no correction. The electrons' responses are plain r²SCAN's. The spectrum is of independent electrons on a finer mesh, with the empty bands raised by HSE06's shift. Tauc's line is fitted where α is 30,000 to 200,000 per cm, and no gap is given where it ends well below the cells' lowest transitions. The index is at 633 nm, from ε∞ in a finite field, with that spectrum's dispersion.", "check_against_measurements": {"summary": "Against measurements on dense films and bulk glasses of oxides and oxynitrides, this method's mean error, and its root-mean-square error in a change, were: density 1% low and 5% (45 cases); Young's modulus 18% low and 21% (29 cases); index 1% high and 3% (34 cases); dielectric constant κ 3% low and 37% (76 cases); Tauc gap 13% low and 23% (31 cases, and 1 with no value). Over amorphous materials of all sorts, they were 1% high and 2% for 50 bond lengths, and 1% high and 13% for 53 coordination numbers. No formation energy or thermal conductivity was compared.", "properties": {"density": {"bar": "met", "least_change_taken_as_resolved": "12%"}, "Young's modulus": {"bar": "missed, with an error in a change of 21% (23% among films), against a bar of 11% and 64% for predicting no change", "least_change_taken_as_resolved": "26%"}, "refractive index": {"bar": "missed, with an error in a change of 4.1% among films, against a bar of 3.5% and 19% for predicting no change", "least_change_taken_as_resolved": "7%"}, "dielectric constant κ": {"bar": "missed, with an error in a change of 37% (45% among films), against a bar of 15% and 90% for predicting no change", "least_change_taken_as_resolved": "57%"}, "Tauc gap": {"bar": "missed, with an error in a change of 23%, against a bar of 9% and 39% for predicting no change", "least_change_taken_as_resolved": "26%"}, "mean bond length": {"bar": "missed, with an error in a change of 2.7% among films, against a bar of 2% and 22% for predicting no change", "least_change_taken_as_resolved": "4%"}, "mean coordination number": {"bar": "missed, with an error in a change of 13% (15% among films), against a bar of 10% and 69% for predicting no change", "least_change_taken_as_resolved": "17%"}}}, "atoms_in_the_cell": {"Al": 26, "La": 12, "N": 10, "O": 48, "Si": 3}, "density_g_per_cm3": 4.307, "youngs_modulus_gpa": 128.664, "mean_coordination": 4.951, "mean_bond_length_angstrom": 2.107, "formation_energy_ev_per_atom": -3.042, "bulk_modulus_gpa": 94.857, "shear_modulus_gpa": 50.499, "failures": [], "structure_from_the_learned_potential": {"cubic_cell_side_angstrom": 10.896, "positions_angstrom": {"Al": [[5.168, 2.222, 3.225], [10.639, 3.73, 1.708], [2.693, 0.415, 7.122], [2.559, 0.938, 3.981], [8.069, 10.56, 7.476], [6.395, 4.05, 9.025], [3.913, 8.801, 9.048], [6.18, 4.658, 5.644], [10.783, 0.806, 2.173], [8.666, 6.427, 4.568], [8.186, 10.154, 2.218], [0.525, 5.169, 8.995], [2.464, 4.027, 2.512], [6.568, 6.53, 0.228], [0.352, 2.655, 4.461], [1.166, 9.224, 2.98], [4.657, 2.949, 0.344], [8.894, 7.08, 1.768], [8.91, 5.056, 10.485], [10.741, 10.689, 8.165], [3.262, 3.584, 8.148], [0.644, 6.259, 3.123], [8.171, 8.773, 5.351], [1.181, 4.867, 6.129], [3.834, 6.438, 6.784], [3.515, 4.009, 4.828]], "La": [[4.128, 10.009, 1.413], [5.326, 1.011, 8.713], [5.377, 6.602, 3.185], [8.954, 1.455, 10.3], [7.837, 3.486, 2.948], [8.906, 3.155, 7.058], [0.527, 8.031, 6.561], [4.347, 9.399, 5.286], [1.987, 1.807, 10.296], [0.266, 8.524, 10.725], [3.222, 5.971, 10.451], [6.837, 7.028, 7.942]], "N": [[8.39, 10.352, 4.144], [7.227, 5.391, 9.882], [4.425, 7.107, 8.436], [2.162, 2.884, 3.993], [3.05, 4.666, 6.555], [7.593, 10.557, 9.285], [3.096, 1.793, 8.152], [4.677, 3.735, 9.493], [0.177, 0.84, 4.066], [5.285, 3.526, 4.543]], "O": [[6.991, 0.684, 6.374], [0.801, 10.312, 1.628], [3.833, 10.036, 7.749], [10.143, 3.455, 3.342], [9.138, 7.325, 5.987], [8.484, 2.159, 4.923], [7.312, 2.54, 9.04], [1.882, 4.065, 9.204], [6.477, 1.117, 3.632], [1.094, 6.514, 9.926], [5.378, 6.259, 5.821], [0.192, 0.456, 9.774], [3.871, 1.161, 2.77], [7.473, 7.668, 4.131], [1.139, 10.577, 7.014], [5.799, 2.992, 1.698], [9.069, 0.733, 1.738], [2.748, 8.794, 10.385], [7.158, 9.078, 6.769], [9.92, 4.264, 9.246], [2.577, 10.011, 3.604], [0.441, 2.204, 1.234], [0.17, 3.396, 6.043], [4.291, 1.242, 10.85], [10.879, 9.1, 4.303], [9.095, 3.811, 0.873], [4.947, 8.774, 3.165], [0.896, 5.952, 4.798], [9.134, 8.791, 1.687], [3.363, 0.632, 5.52], [3.157, 3.636, 0.966], [0.437, 5.797, 7.391], [9.727, 6.324, 3.152], [4.952, 6.751, 0.844], [6.799, 10.112, 1.069], [7.359, 6.192, 1.791], [10.466, 8.975, 8.55], [2.94, 7.742, 5.996], [9.547, 10.022, 6.24], [5.204, 9.655, 10.006], [7.16, 8.0, 10.301], [3.371, 5.211, 3.444], [9.395, 0.978, 7.844], [1.274, 7.646, 2.282], [7.787, 4.947, 4.871], [6.732, 4.459, 7.298], [1.008, 4.92, 1.955], [9.63, 6.494, 0.294]], "Si": [[6.81, 9.581, 10.389], [10.091, 10.482, 4.715], [7.526, 0.858, 4.828]]}}, "structure_relaxed_by_dft": {"cubic_cell_side_angstrom": 10.902, "positions_angstrom": {"Al": [[5.177, 2.222, 3.226], [10.648, 3.737, 1.703], [2.691, 0.409, 7.118], [2.577, 0.94, 3.979], [8.065, 10.57, 7.49], [6.399, 4.055, 9.022], [3.916, 8.81, 9.052], [6.183, 4.657, 5.648], [10.793, 0.814, 2.169], [8.661, 6.43, 4.564], [8.184, 10.172, 2.22], [0.522, 5.175, 9.006], [2.467, 4.028, 2.51], [6.572, 6.546, 0.228], [0.354, 2.651, 4.465], [1.169, 9.233, 2.992], [4.659, 2.95, 0.342], [8.903, 7.098, 1.768], [8.909, 5.065, 10.493], [10.754, 10.688, 8.174], [3.259, 3.586, 8.146], [0.636, 6.263, 3.127], [8.174, 8.776, 5.368], [1.173, 4.869, 6.134], [3.826, 6.439, 6.782], [3.521, 4.003, 4.833]], "La": [[4.125, 10.0, 1.406], [5.317, 1.01, 8.714], [5.385, 6.601, 3.182], [8.964, 1.464, 10.305], [7.854, 3.454, 2.955], [8.924, 3.157, 7.079], [0.515, 8.026, 6.566], [4.334, 9.393, 5.291], [1.991, 1.811, 10.294], [0.289, 8.533, 10.745], [3.244, 5.958, 10.445], [6.838, 7.034, 7.947]], "N": [[8.396, 10.36, 4.149], [7.223, 5.4, 9.885], [4.417, 7.108, 8.439], [2.169, 2.876, 3.99], [3.044, 4.667, 6.558], [7.607, 10.572, 9.302], [3.082, 1.793, 8.153], [4.676, 3.73, 9.484], [0.181, 0.834, 4.07], [5.287, 3.506, 4.57]], "O": [[6.994, 0.684, 6.376], [0.807, 10.322, 1.633], [3.832, 10.043, 7.755], [10.157, 3.445, 3.336], [9.119, 7.313, 6.004], [8.519, 2.155, 4.95], [7.322, 2.551, 9.045], [1.873, 4.062, 9.197], [6.517, 1.15, 3.624], [1.108, 6.509, 9.946], [5.371, 6.258, 5.822], [0.193, 0.444, 9.789], [3.889, 1.152, 2.771], [7.478, 7.684, 4.137], [1.133, 10.584, 7.007], [5.804, 3.001, 1.694], [9.072, 0.751, 1.747], [2.751, 8.826, 10.395], [7.15, 9.086, 6.785], [9.916, 4.277, 9.244], [2.582, 10.022, 3.606], [0.449, 2.211, 1.23], [0.171, 3.39, 6.052], [4.285, 1.241, 10.858], [10.88, 9.102, 4.308], [9.103, 3.81, 0.866], [4.944, 8.772, 3.166], [0.891, 5.945, 4.8], [9.137, 8.81, 1.69], [3.375, 0.625, 5.523], [3.161, 3.648, 0.96], [0.429, 5.799, 7.399], [9.73, 6.34, 3.151], [4.952, 6.77, 0.841], [6.795, 10.131, 1.071], [7.367, 6.207, 1.787], [10.494, 8.974, 8.557], [2.918, 7.743, 6.011], [9.539, 10.022, 6.247], [5.206, 9.664, 10.002], [7.158, 8.011, 10.305], [3.395, 5.198, 3.444], [9.404, 0.971, 7.858], [1.275, 7.654, 2.292], [7.767, 4.953, 4.836], [6.755, 4.472, 7.299], [1.009, 4.924, 1.969], [9.639, 6.499, 0.297]], "Si": [[6.811, 9.596, 10.395], [10.097, 10.488, 4.722], [7.547, 0.862, 4.836]]}}, "run_times": ["melt and quench on the learned potential PET-MAD-S 1.6 (with VASP's single points, to correct its pressure), 6 runs (99 to 101 atoms): 5,973 to 8,147 s each on 4 vCPUs (AMD EPYC).", "r²SCAN+rVV10 relaxation in VASP, 6 runs (99 to 101 atoms): 253 to 886 s each on 16 vCPUs (AMD EPYC, Intel Xeon).", "r²SCAN response to a field in VASP, 4 runs (99 to 101 atoms): 1,467 to 2,448 s each on 16 vCPUs (AMD EPYC, Intel Xeon).", "r²SCAN+rVV10 force constants in VASP, 4 runs (99 to 101 atoms): 644 to 1,036 s each on 16 vCPUs (AMD EPYC, Intel Xeon).", "r²SCAN+rVV10 elastic constants in VASP, 6 runs (99 to 101 atoms): 1,142 to 2,771 s each on 16 vCPUs (AMD EPYC, Intel Xeon).", "HSE06 levels in VASP, 4 runs (99 to 101 atoms): 167 to 227 s each on 16 vCPUs (AMD EPYC, Intel Xeon).", "r²SCAN optical spectrum in VASP, 4 runs (99 to 101 atoms): 459 to 683 s each on 16 vCPUs (AMD EPYC, Intel Xeon)."]}